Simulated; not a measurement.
{"formula": "GdScO3", "space_group": "Pnma", "property": "the electronic and static permittivities, Born charges and optical vibrations at Γ", "method": {"name": "the dielectric response, starting from the crystal as relaxed in RPBE", "program": "our DFT code", "run_in": "RPBE", "as_run": ["Our DFT code calculated the response to a field and the vibrations at Γ by perturbation theory in RPBE, for the relaxed crystal, in its magnetic order."], "by_quantity": ["birefringence: RPBE, of the electrons alone, at long wavelengths; in size", "refractive index: RPBE, of the electrons alone, at long wavelengths"], "in_general": "Perturbation theory gives the electronic permittivity and, except in most magnets, the Born charges. Where it can't take the ground state's functional, another stands in. Harmonic vibrations give the ions' part. Against measurements, r²SCAN's electronic permittivity was typically 5% off (HSE06's 2%), at worst 31% high or 66% low, and the top frequency 3%. Across 120 crystals, r²SCAN's static permittivity was typically 4% off below 20, and 21% above. Our DFT code gives the electrons' response and force constants. A repeat uses VASP. Our own scripts take slopes where runs give only forces or Berry phases, impose symmetry and sum rules, find the modes, and apply Gonze and Lee's formulas."}, "notes": ["Our DFT code calculated the response to a field and the vibrations at Γ by perturbation theory in RPBE, for the relaxed crystal, in its magnetic order."], "values": {"electronic_permittivity": 4.94, "static_permittivity": 35.0, "refractive_index": 2.222, "birefringence": 0.062, "lowest_optical_vibration_at_Γ_in_cm⁻¹": 81, "highest_vibration_at_Γ_without_the_longitudinal_shift_in_cm⁻¹": 614, "highest_vibration_at_Γ_with_the_longitudinal_shift_in_cm⁻¹": 627}, "structure": {"cell": {"a": 5.815, "b": 8.111, "c": 5.556}, "sites": [["Gd", "4c", 0.0578, 0.25, 0.4813], ["Sc", "4a", 0, 0, 0], ["O", "4c", 0.4476, 0.25, 0.6244], ["O", "8d", 0.1961, 0.5657, 0.6945]], "relaxed_in": "RPBE", "starting_structure": "a measured one from the Crystallography Open Database"}, "notes_on_the_results": {"notes": ["Electronic permittivity ε∞, with the ions held: 5.01 along a, 4.77 along b and 5.04 along c, with a mean of 4.94. Well below the gap and above the vibrations, the mean gives a refractive index of 2.222, and the birefringence is 0.062.", "Born charges in e, as means over directions: Gd +3.97 (principal values +3.59, +3.95 and +4.36), Sc +4.07, O1 −2.69 (principal values −3.06, −3.04 and −1.97), O2 −2.67 (principal values −3.32, −2.56 and −2.14).", "Static permittivity, with the ions free and the cell held: 29.1 along a, 42.1 along b and 33.8 along c, with a mean of 35.0. Of the 30.0 that the ions add to the mean, 7.90 comes from the vibration at 102 cm⁻¹ (kinetic energy 71% O and 19% Gd), 4.65 from that at 150 cm⁻¹ (54% O, 31% Gd and 16% Sc) and 3.16 from that at 245 cm⁻¹ (75% Sc and 24% O). The lowest vibration that adds 0.1 or more is at 85 cm⁻¹ (81% Gd and 13% Sc), and adds 0.40. The polar vibrations' mean frequency, weighted by what each adds and taken over inverse squares, is 147 cm⁻¹.", "Optical vibrations at Γ, without the longitudinal shift, run from 81 to 614 cm⁻¹, and number 57. The lowest one's kinetic energy is 78% Gd and 16% O, and the highest one's 100% O. With the field that a long polar wave brings, the highest frequency in any direction is 627 cm⁻¹, and that vibration's kinetic energy is 76% O and 19% Sc."]}, "run_times": {"this_calculation": ["Our DFT code, RPBE DFPT Γ-point phonons, permittivity and Born charges with their ground state (20 atoms, 36 k-points, 144-point k-mesh for the field's response in a reduced basis, spin-polarised): 8.8 min on 16 vCPUs (AMD EPYC)."]}}